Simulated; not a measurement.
{"material": "Nb2C", "space_group": "P-3m1 (164)", "method": "Plane-wave PAW DFT in our DFT code, on a perfect, fully ordered crystal, which may really be disordered, or stable only at another pressure or temperature. The main method, r²SCAN, relaxed it at 0 K within its space group, and searched its primitive cell for a lower electronic or magnetic state. Its Fermi surface is in r²SCAN, PBEsol, LAK (the meta-GGA of Lebeda, Aschebrock and Kümmel), HSE06 and r²SCAN with spin–orbit coupling, all from that structure and any moments, with no further search. Spin–orbit coupling is left out unless it's named. The interpolated bands were cut into sheets at a row of energies, for a thermal mean at 295 K, and Chambers's formula was summed over the electrons' semiclassical orbits on them, without magnetic breakdown. Except in any section on phonons, the scattering isn't calculated. Every state is assumed to have either the same mean free path λ or the same relaxation time, whose size then cancels from the weak-field Hall coefficient.", "definitions": "The Hall tensor R is that of E = (R B) × J, and is negative for electrons. Its mean is a third of its trace. The Hall density is 1/|eR|, from that mean, and counts the carriers only for a single round pocket. ρλ is the resistivity times an equal path, and its mean is that of the mean conductivity. The Hall mobility is the size of the mean R over the mean resistivity, so in an anisotropic metal it mixes directions. It's left out where the anisotropy is extreme, or puts it above the mobility for every choice of axes. The ballistic conductance is per area of the named plane. x lies along a, y in the plane of a and b, and z at right angles to both.", "tests": "Our tests, as shares of a Hall tensor's largest component (or of 0.5e-10 m³/C, if that is more), for assumed scattering: in the main method, finer meshes and sheets moved about 4,000 metals' tensors at 0 K by a median 0.3%, about one in 100 by over 10%, and the worst by 56%. Our own sum over the triangles stands in for the orbits where the usual sheets failed, where ρλ differs over tenfold between directions, or where the tensors at 0 and 295 K lie very far apart. In PBEsol, VASP with BoltzTraP2 repeated 131 cells of up to 8 atoms within a median 2.5% for equal paths and 5% for equal times, though a tenth were over about 20% off, and the worst 73%. The finer settings moved the mean transverse magnetoresistance at 100 T nm by a median 0.3% of itself and up to 20%, where it's over 0.001%. HSE06's k-mesh is twice as coarse as the others', and neither it nor the phonons' meshes were tested.", "lab_check": "Our Hall coefficients missed their lab check, which was fixed beforehand for equal paths. In 15 nonmagnetic compounds at room temperature, two of them silicides and none an aluminide, the main method's differed from the measured ones by a median 59%, with one sign wrong, and 5 of 14 elements' signs were wrong too. For equal times the compounds' differed by 57%, with no sign wrong. With the phonons' own scattering they differed by 39%, with no sign wrong, in the 14 that gave a value. Most of the measurements are of films or were read off figures, and three doubtful ones were left out. Other studies of three of our worst misses, which we looked for only afterwards, differ from those used by up to tenfold and lie nearer to ours, so these figures may overstate our errors up to twofold.", "series": ["The C–Nb system: Hall coefficients"], "doubts": ["Some of these results are doubtful; see the notes after them."], "with_the_phonons'_scattering": {"method": "The linearised Boltzmann equation was solved at 295 K, at each functional's own 0 K lattice and without spin–orbit coupling, with harmonic phonons and their couplings from density-functional perturbation theory. It leaves out thermal expansion, anharmonicity, defects and all other scattering. The mean free path is ρλ over the resistivity, averaged over three axes.", "by_method": {"r²SCAN": {"Hall_coefficient_1e-10_m3_C": {"field along a": -37.4, "field along c": -28.2, "mean": -34.3}, "resistivity_uohm_cm": {"along a": 24.0, "along c": 19.9, "mean": 22.4}, "mean_free_path_nm": 11.2, "Hall_mobility_cm2_V_s": 150.0, "cell_lengths_A": [3.133, 3.133, 4.983]}, "RPBE": {"Hall_coefficient_1e-10_m3_C": {"field along a": -32.7, "field along c": -23.1, "mean": -29.5}, "resistivity_uohm_cm": {"along a": 35.0, "along c": 30.8, "mean": 33.5}, "mean_free_path_nm": 6.74, "Hall_mobility_cm2_V_s": 88.0, "cell_lengths_A": [3.152, 3.152, 5.011]}}, "no_result": {"PBEsol": "Its harmonic phonons have imaginary modes, of up to 0.45i meV, beside which the scattering has no converged value."}, "the_resistivity's_lab_check": "This method missed its lab check. At room temperature the main method differed from the measured phonon-limited resistivities of 10 compounds by a factor of 1.6 on average (7 too low). Studies of one compound can differ by 70%. It differed from 16 less certain values, most of which include defects' resistance, by a factor of 1.9 on average (15 too low)."}, "Hall_coefficient_at_295_K_for_assumed_scattering_1e-10_m3_C": {"r²SCAN": {"equal_mean_free_paths": {"field along a": -18.7, "field along c": -16.0, "mean": -17.8}, "equal_relaxation_times": {"field along a": -35.7, "field along c": -25.8, "mean": -32.4}}, "PBEsol": {"equal_mean_free_paths": {"field along a": -6.64, "field along c": -3.49, "mean": -5.59}, "equal_relaxation_times": {"field along a": -25.5, "field along c": -17.2, "mean": -22.7}}, "LAK": {"equal_mean_free_paths": {"field along a": -17.6, "field along c": -15.0, "mean": -16.8}, "equal_relaxation_times": {"field along a": -31.6, "field along c": -22.6, "mean": -28.6}}, "HSE06": {"equal_mean_free_paths": {"field along a": -17.3, "field along c": -14.8, "mean": -16.4}, "equal_relaxation_times": {"field along a": -31.2, "field along c": -22.4, "mean": -28.3}}, "r²SCAN with spin–orbit coupling": {"equal_mean_free_paths": {"field along a": -20.4, "field along c": -17.9, "mean": -19.6}, "equal_relaxation_times": {"field along a": -38.3, "field along c": -27.7, "mean": -34.8}}}, "its_mean_for_equal_paths": {"sign": "All 5 methods with a value have it negative, though they share that assumption.", "range_across_methods_1e-10_m3_C": 14.0, "as_percent_of_their_mean_size": 92.0}, "from_that_mean": {"r²SCAN": {"sign": "as of electrons", "Hall_density_1e22_per_cm3": 0.35, "Hall_density_per_atom": 0.0494, "Hall_mobility_for_each_nm_of_path_cm2_V_s": 7.09}, "PBEsol": {"sign": "as of electrons", "Hall_density_1e22_per_cm3": 1.12, "Hall_density_per_atom": 0.158, "Hall_mobility_for_each_nm_of_path_cm2_V_s": 2.76}, "LAK": {"sign": "as of electrons", "Hall_density_1e22_per_cm3": 0.372, "Hall_density_per_atom": 0.0526, "Hall_mobility_for_each_nm_of_path_cm2_V_s": 6.97}, "HSE06": {"sign": "as of electrons", "Hall_density_1e22_per_cm3": 0.38, "Hall_density_per_atom": 0.0536, "Hall_mobility_for_each_nm_of_path_cm2_V_s": 6.81}, "r²SCAN with spin–orbit coupling": {"sign": "as of electrons", "Hall_density_1e22_per_cm3": 0.319, "Hall_density_per_atom": 0.0451, "Hall_mobility_for_each_nm_of_path_cm2_V_s": 7.32}}, "by_band_in_r²SCAN_for_equal_paths": {"about": "The bands near the Fermi level, upwards in energy, but for those with next to no part. Two that a screw axis sticks together on a face of the zone count as one.", "bands": [{"percent_of_the_conductivity": 2.2, "part_of_the_mean_Hall_coefficient_1e-10_m3_C": 1.19}, {"percent_of_the_conductivity": 30.5, "part_of_the_mean_Hall_coefficient_1e-10_m3_C": 4.52}, {"percent_of_the_conductivity": 67.3, "part_of_the_mean_Hall_coefficient_1e-10_m3_C": -23.5}]}, "magnetoresistance": {"about": "The rise of the resistivity in a field, in % and to no finer than 0.001, for equal paths. It depends only on the field times the path. A mean is over fields and currents along x, y and z. These values have no lab check.", "transverse_mean": {"r²SCAN": {"100 T nm": 2.8, "1000 T nm": 87.0}, "PBEsol": {"100 T nm": 3.1, "1000 T nm": 97.0}, "LAK": {"100 T nm": 2.2, "1000 T nm": 82.0}, "HSE06": {"100 T nm": 2.3, "1000 T nm": 84.0}, "r²SCAN with spin–orbit coupling": {"100 T nm": 2.5, "1000 T nm": 86.0}}, "longitudinal_mean": {"r²SCAN": {"100 T nm": 1.9, "1000 T nm": 43.0}, "PBEsol": {"100 T nm": 1.8, "1000 T nm": 38.0}, "LAK": {"100 T nm": 1.6, "1000 T nm": 44.0}, "HSE06": {"100 T nm": 1.6, "1000 T nm": 47.0}, "r²SCAN with spin–orbit coupling": {"100 T nm": 1.6, "1000 T nm": 40.0}}, "in_r²SCAN_at_100_T_nm": {"field along x": {"current along x": 2.0, "current along y": 3.5, "current along z": 2.6}, "field along y": {"current along x": 3.5, "current along y": 2.0, "current along z": 2.6}, "field along z": {"current along x": 2.1, "current along y": 2.1, "current along z": 1.7}}}, "Fermi_surface": {"r²SCAN": {"rho_lambda_1e-16_ohm_m2": {"along a": 26.4, "along c": 23.0, "mean": 25.2}, "mean_speed_1e5_m_s": 5.04, "ballistic_conductance_1e15_S_m2": {"(0001)": 0.318, "(10-10)": 0.291, "(11-20)": 0.288, "(10-11)": 0.305}}, "PBEsol": {"rho_lambda_1e-16_ohm_m2": {"along a": 20.4, "along c": 19.9, "mean": 20.2}, "mean_speed_1e5_m_s": 4.06, "ballistic_conductance_1e15_S_m2": {"(0001)": 0.378, "(10-10)": 0.371, "(11-20)": 0.367, "(10-11)": 0.382}}, "LAK": {"rho_lambda_1e-16_ohm_m2": {"along a": 25.4, "along c": 21.8, "mean": 24.0}, "mean_speed_1e5_m_s": 5.38, "ballistic_conductance_1e15_S_m2": {"(0001)": 0.334, "(10-10)": 0.304, "(11-20)": 0.301, "(10-11)": 0.319}}, "HSE06": {"rho_lambda_1e-16_ohm_m2": {"along a": 25.5, "along c": 21.8, "mean": 24.1}, "mean_speed_1e5_m_s": 6.18, "ballistic_conductance_1e15_S_m2": {"(0001)": 0.334, "(10-10)": 0.303, "(11-20)": 0.3, "(10-11)": 0.317}}, "r²SCAN with spin–orbit coupling": {"rho_lambda_1e-16_ohm_m2": {"along a": 28.5, "along c": 23.9, "mean": 26.7}, "mean_speed_1e5_m_s": 4.84, "ballistic_conductance_1e15_S_m2": {"(0001)": 0.302, "(10-10)": 0.271, "(11-20)": 0.268, "(10-11)": 0.287}}}, "at_0_K": {"Hall_coefficient_1e-10_m3_C": {"r²SCAN": {"equal_mean_free_paths": {"field along a": -19.1, "field along c": -17.6, "mean": -18.6}, "equal_relaxation_times": {"field along a": -36.8, "field along c": -27.1, "mean": -33.6}}}, "largest_change_of_a_component_with_finer_meshes_and_sheets_in_r²SCAN": {"equal_mean_free_paths": {"1e-10_m3_C": 0.034, "percent_of_the_largest_component": 0.2}, "equal_relaxation_times": {"1e-10_m3_C": 0.049, "percent_of_the_largest_component": 0.1}}}, "copper_calculated_likewise": {"Hall_coefficient_at_295_K_1e-10_m3_C": {"with_the_phonons'_scattering": {"r²SCAN": -0.399, "PBEsol": -0.389, "RPBE": -0.477}, "equal_mean_free_paths": {"r²SCAN": -0.357, "PBEsol": -0.358, "LAK": -0.35, "HSE06": -0.375}, "equal_relaxation_times": {"r²SCAN": -0.452, "PBEsol": -0.453, "LAK": -0.444, "HSE06": -0.472}}, "transverse_magnetoresistance_at_100_T_nm_percent": {"r²SCAN": 0.027, "PBEsol": 0.027, "LAK": 0.027, "HSE06": 0.028}}, "structure_in_r²SCAN": {"conventional_cell": {"lengths_A": [3.1333, 3.1333, 4.9826], "angles_deg": [90.0, 90.0, 120.0]}, "primitive_vectors_A": [[3.1333, 0.0, 0.0], [-1.5666, 2.7135, 0.0], [0.0, 0.0, 4.9826]], "fractional_sites": [["Nb", 0.3333, 0.6667, 0.2503], ["Nb", 0.6667, 0.3333, 0.7497], ["C", 0.0, 0.0, 0.0]]}, "notes_on_the_results": {"doubts": ["Its lattice has imaginary harmonic phonons at 295 K in PBEsol, of up to 0.45i meV. Whether the real crystal keeps this structure wasn't calculated."]}, "run_times": ["r²SCAN relaxation of the crystal, with a search for lower electronic states, in our DFT code (3 atoms): 29 s on 32 vCPUs (AMD EPYC).", "r²SCAN Fermi sheets at 295 K, with their orbits in a magnetic field, in our DFT code (3 atoms): 182 s on 16 vCPUs (Intel Xeon).", "r²SCAN Fermi sheets at 0 K, with their orbits in a magnetic field, in our DFT code, 2 runs (3 atoms): 30 to 33 s each on 16 vCPUs (AMD EPYC, Intel Xeon).", "PBEsol Fermi sheets at 295 K, with their orbits in a magnetic field, in our DFT code (3 atoms): 129 s on 16 vCPUs (AMD EPYC).", "LAK Fermi sheets at 295 K, with their orbits in a magnetic field, in our DFT code (3 atoms): 107 s on 16 vCPUs (Intel Xeon).", "HSE06 Fermi sheets at 295 K, with their orbits in a magnetic field, in our DFT code (3 atoms): 114 s on 16 vCPUs (Intel Xeon).", "r²SCAN with spin–orbit coupling Fermi sheets at 295 K, with their orbits in a magnetic field, in our DFT code (3 atoms): 88 s on 16 vCPUs (AMD EPYC).", "r²SCAN phonons and their Hall coefficient, in our DFT code (3 atoms): 773 s on 32 vCPUs (Intel Xeon).", "PBEsol relaxation of the crystal, with a search for lower electronic states, in our DFT code (3 atoms): 54 s on 32 vCPUs (Intel Xeon).", "PBEsol phonons and their Hall coefficient, in our DFT code (3 atoms): 607 s on 32 vCPUs (AMD EPYC 9755).", "RPBE relaxation of the crystal, with a search for lower electronic states, in our DFT code (3 atoms): 31 s on 32 vCPUs (Intel Xeon).", "RPBE phonons and their Hall coefficient, in our DFT code (3 atoms): 348 s on 32 vCPUs (Intel Xeon)."]}